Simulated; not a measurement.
{"material": "amorphous Hf₇₁Al₂₂Sc₇ oxynitride with 25% N", "family": "amorphous high-κ oxides", "design": {"base": "Hf", "second": "Al", "second_percent": 22, "third": "Sc", "third_percent": 7, "fourth": null, "fourth_percent": 0, "nitrogen": 25}, "nominal_atomic_percent": {"Al": 8.31, "Hf": 26.8, "N": 15.56, "O": 46.69, "Sc": 2.64}, "method": "One cell of this glass, which learned potentials quenched from the melt and DFT then relaxed. One cell's values scatter about the glass's. Springs kept the hot anions from pairing. So fast a quench leaves more disorder than a real glass has, and the composition may really crystallise or unmix. VASP then calculated the cells in r²SCAN+rVV10 at one k-point, without spin. A cell counts as relaxed if no force is over 0.15 eV/Å. A learned potential proposes how the ions follow a strain or a field, and directions in which it slides are pinned. That can leave one cell's modulus a fifth too high. The moduli are Voigt's averages, an upper bound. Neighbours are counted within 1.32 times the cation's usual distance to its three nearest anions, and their means are over the cations. The mean bond length averages each kind of bond's median. The formation energy is from the elements' crystals and molecules, whose runs had their own cutoff and k-meshes, with no correction. The electrons' responses are plain r²SCAN's. The spectrum is of independent electrons on a finer mesh, with the empty bands raised by HSE06's shift. Tauc's line is fitted where α is 30,000 to 200,000 per cm, and no gap is given where it ends well below the cells' lowest transitions. The index is at 633 nm, from ε∞ in a finite field, with that spectrum's dispersion.", "check_against_measurements": {"summary": "Against measurements on dense films and bulk glasses of oxides and oxynitrides, this method's mean error, and its root-mean-square error in a change, were: density 1% low and 5% (45 cases); Young's modulus 18% low and 21% (29 cases); index 1% high and 3% (34 cases); dielectric constant κ 3% low and 37% (76 cases); Tauc gap 13% low and 23% (31 cases, and 1 with no value). Over amorphous materials of all sorts, they were 1% high and 2% for 50 bond lengths, and 1% high and 13% for 53 coordination numbers. No formation energy or thermal conductivity was compared.", "properties": {"density": {"bar": "met", "least_change_taken_as_resolved": "12%"}, "Young's modulus": {"bar": "missed, with an error in a change of 21% (23% among films), against a bar of 11% and 64% for predicting no change", "least_change_taken_as_resolved": "26%"}, "refractive index": {"bar": "missed, with an error in a change of 4.1% among films, against a bar of 3.5% and 19% for predicting no change", "least_change_taken_as_resolved": "7%"}, "dielectric constant κ": {"bar": "missed, with an error in a change of 37% (45% among films), against a bar of 15% and 90% for predicting no change", "least_change_taken_as_resolved": "57%"}, "Tauc gap": {"bar": "missed, with an error in a change of 23%, against a bar of 9% and 39% for predicting no change", "least_change_taken_as_resolved": "26%"}, "mean bond length": {"bar": "missed, with an error in a change of 2.7% among films, against a bar of 2% and 22% for predicting no change", "least_change_taken_as_resolved": "4%"}, "mean coordination number": {"bar": "missed, with an error in a change of 13% (15% among films), against a bar of 10% and 69% for predicting no change", "least_change_taken_as_resolved": "17%"}}}, "atoms_in_the_cell": {"Al": 8, "Hf": 28, "N": 16, "O": 47, "Sc": 2}, "density_g_per_cm3": 8.549, "youngs_modulus_gpa": 171.296, "mean_coordination": 5.868, "mean_bond_length_angstrom": 2.087, "formation_energy_ev_per_atom": -3.111, "static_dielectric_constant": 18.902, "refractive_index": 2.218, "tauc_gap_ev": 3.946, "bulk_modulus_gpa": 141.302, "shear_modulus_gpa": 65.987, "electronic_dielectric_constant": 4.715, "hse06_gap_between_levels_at_gamma_ev": 4.012, "failures": [], "structure_from_the_learned_potential": {"cubic_cell_side_angstrom": 10.703, "positions_angstrom": {"Al": [[7.745, 8.188, 2.482], [0.878, 10.485, 1.855], [0.755, 4.064, 7.392], [4.985, 8.455, 1.811], [6.725, 1.542, 9.407], [0.8, 9.264, 4.829], [8.922, 5.229, 1.988], [9.821, 2.111, 8.629]], "Hf": [[6.25, 6.006, 4.166], [3.203, 0.302, 10.546], [5.956, 0.551, 1.541], [0.512, 2.996, 2.938], [0.425, 1.306, 6.005], [3.16, 0.556, 3.28], [5.253, 6.471, 9.624], [3.758, 1.918, 7.338], [3.447, 6.236, 6.919], [5.764, 9.178, 4.959], [1.017, 5.901, 4.17], [8.627, 4.722, 9.536], [6.202, 2.082, 4.625], [7.218, 9.448, 10.023], [4.276, 3.588, 9.991], [0.25, 10.04, 9.271], [3.16, 9.348, 7.192], [3.459, 3.654, 4.119], [6.049, 3.684, 1.948], [10.368, 7.731, 0.463], [7.746, 6.982, 7.356], [0.227, 7.021, 7.171], [8.475, 10.201, 6.822], [9.049, 4.108, 5.295], [8.949, 1.994, 0.757], [8.729, 0.372, 3.686], [3.112, 5.947, 1.755], [5.976, 4.168, 7.204]], "N": [[4.63, 2.938, 5.796], [7.391, 1.575, 2.672], [4.167, 7.373, 0.587], [6.936, 5.392, 8.59], [4.28, 4.904, 8.43], [8.253, 2.677, 9.434], [9.977, 4.713, 3.447], [2.398, 10.04, 8.98], [1.127, 9.407, 0.446], [10.139, 0.524, 7.641], [6.639, 9.104, 1.267], [4.684, 2.36, 2.907], [5.538, 7.8, 3.482], [1.938, 4.392, 2.87], [1.636, 9.976, 3.422], [9.61, 5.785, 0.339]], "O": [[2.791, 4.361, 0.321], [5.437, 4.934, 0.387], [0.005, 3.736, 9.062], [5.679, 2.341, 0.355], [1.64, 5.525, 7.913], [4.39, 0.179, 6.816], [9.919, 2.189, 4.473], [4.702, 5.088, 3.036], [10.089, 0.758, 2.155], [7.077, 8.676, 6.379], [2.668, 5.227, 5.303], [7.318, 0.096, 8.379], [7.374, 3.174, 6.116], [6.924, 3.99, 3.812], [9.181, 9.053, 10.049], [3.155, 1.983, 9.444], [10.337, 1.109, 10.144], [7.717, 9.365, 3.803], [5.071, 0.183, 4.136], [2.147, 1.119, 1.516], [7.504, 0.642, 5.405], [6.6, 7.88, 8.969], [1.477, 6.567, 0.503], [0.599, 7.927, 9.019], [4.402, 8.202, 6.048], [5.225, 0.044, 10.158], [10.613, 3.208, 1.074], [7.654, 6.358, 2.615], [10.016, 2.982, 6.863], [7.999, 3.874, 1.184], [5.336, 5.725, 6.02], [4.147, 10.131, 1.742], [10.027, 10.316, 5.143], [9.391, 5.93, 8.066], [0.062, 5.143, 5.988], [2.039, 7.73, 6.657], [7.549, 0.634, 0.169], [9.337, 8.376, 7.285], [1.71, 10.31, 6.093], [3.82, 7.575, 8.561], [2.023, 2.064, 4.263], [1.816, 2.579, 6.997], [7.916, 5.898, 5.594], [0.177, 7.618, 5.047], [2.214, 7.049, 3.084], [9.482, 8.267, 2.09], [5.514, 2.473, 8.41]], "Sc": [[0.822, 4.655, 10.68], [2.45, 8.008, 10.078]]}}, "structure_relaxed_by_dft": {"cubic_cell_side_angstrom": 10.685, "positions_angstrom": {"Al": [[7.718, 8.174, 2.493], [0.887, 10.48, 1.858], [0.743, 4.044, 7.389], [4.973, 8.459, 1.809], [6.666, 1.506, 9.414], [0.805, 9.243, 4.847], [8.915, 5.231, 1.977], [9.767, 2.098, 8.6]], "Hf": [[6.239, 6.012, 4.174], [3.174, 0.293, 10.546], [5.949, 0.561, 1.579], [0.521, 2.977, 2.901], [0.437, 1.314, 5.971], [3.162, 0.574, 3.281], [5.246, 6.463, 9.615], [3.74, 1.818, 7.325], [3.456, 6.205, 6.905], [5.757, 9.199, 4.975], [1.004, 5.889, 4.164], [8.583, 4.695, 9.558], [6.207, 2.082, 4.616], [7.217, 9.446, 10.015], [4.252, 3.569, 9.984], [0.248, 10.048, 9.214], [3.188, 9.286, 7.163], [3.453, 3.662, 4.141], [6.035, 3.708, 1.949], [10.374, 7.761, 0.47], [7.743, 6.957, 7.362], [0.223, 6.994, 7.182], [8.457, 10.165, 6.801], [9.028, 4.094, 5.272], [8.923, 1.997, 0.755], [8.735, 0.345, 3.667], [3.105, 5.932, 1.757], [5.965, 4.118, 7.208]], "N": [[4.614, 2.887, 5.807], [7.421, 1.589, 2.659], [4.156, 7.378, 0.576], [6.922, 5.369, 8.574], [4.287, 4.905, 8.428], [8.196, 2.661, 9.405], [9.961, 4.691, 3.433], [2.429, 10.039, 8.926], [1.201, 9.445, 0.426], [10.11, 0.526, 7.616], [6.627, 9.103, 1.273], [4.67, 2.387, 2.908], [5.534, 7.804, 3.483], [1.947, 4.387, 2.865], [1.626, 9.985, 3.44], [9.604, 5.825, 0.344]], "O": [[2.771, 4.362, 0.322], [5.399, 4.939, 0.396], [10.652, 3.719, 9.043], [5.66, 2.344, 0.369], [1.627, 5.502, 7.941], [4.427, 0.114, 6.646], [9.904, 2.173, 4.45], [4.699, 5.095, 3.043], [10.088, 0.776, 2.142], [7.049, 8.643, 6.394], [2.64, 5.224, 5.308], [7.299, 0.09, 8.363], [7.362, 3.145, 6.1], [6.937, 3.994, 3.803], [9.192, 9.079, 10.043], [3.127, 1.975, 9.435], [10.304, 1.11, 10.114], [7.698, 9.328, 3.835], [5.137, 0.178, 3.998], [2.136, 1.164, 1.556], [7.478, 0.618, 5.385], [6.622, 7.851, 8.986], [1.483, 6.579, 0.504], [0.594, 7.917, 9.023], [4.403, 8.117, 6.005], [5.225, 0.062, 10.127], [10.583, 3.239, 1.049], [7.641, 6.345, 2.604], [9.995, 2.961, 6.84], [7.983, 3.902, 1.131], [5.314, 5.654, 6.0], [4.115, 10.128, 1.716], [10.005, 10.292, 5.149], [9.374, 5.909, 8.08], [0.065, 5.121, 5.981], [2.034, 7.707, 6.658], [7.528, 0.638, 0.186], [9.332, 8.362, 7.287], [1.705, 10.289, 6.116], [3.842, 7.578, 8.531], [2.021, 2.081, 4.281], [1.825, 2.573, 6.995], [7.904, 5.877, 5.604], [0.179, 7.601, 5.068], [2.191, 7.045, 3.076], [9.457, 8.316, 2.091], [5.463, 2.434, 8.395]], "Sc": [[0.818, 4.684, 10.618], [2.456, 7.991, 10.045]]}}, "run_times": ["melt and quench on the learned potential PET-MAD-S 1.6 (with VASP's single points, to correct its pressure), 6 runs (98 to 103 atoms): 4,948 to 5,575 s each on 4 vCPUs (Intel Xeon).", "r²SCAN+rVV10 relaxation in VASP, 6 runs (98 to 103 atoms): 362 to 1,461 s each on 16 vCPUs (AMD EPYC, Intel Xeon).", "r²SCAN response to a field in VASP, 4 runs (98 to 103 atoms): 1,671 to 4,203 s each on 16 vCPUs (AMD EPYC).", "r²SCAN+rVV10 force constants in VASP, 4 runs (98 to 103 atoms): 731 to 969 s each on 16 vCPUs (AMD EPYC).", "r²SCAN+rVV10 elastic constants in VASP, 6 runs (98 to 103 atoms): 872 to 1,999 s each on 16 vCPUs (AMD EPYC).", "HSE06 levels in VASP, 4 runs (98 to 103 atoms): 245 to 318 s each on 16 vCPUs (AMD EPYC).", "r²SCAN optical spectrum in VASP, 4 runs (98 to 103 atoms): 782 to 1,816 s each on 16 vCPUs (AMD EPYC)."]}